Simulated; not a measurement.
{"material": "amorphous SiO₂/largely crystalline HfO₂ with an oxide layer of 50% La and 50% Nb, at 10.9×10¹⁴ cations/cm²", "family": "thinner and thicker dipole layers between amorphous silica and largely crystalline hafnia", "design": {"dopant": "La", "codopant": "Nb", "share": 50, "cations": 12}, "added_cations_1e14_per_cm2": {"La": 5.44, "Nb": 5.44}, "method": "Learned potentials made this structure. NEP89 quenched the two films, and PET-MAD relaxed them, and then, with every mass set to 25 u, melted the middle of the stack at 5000 K, held it at 3200 K for 4.5 ps, cooled it to 1400 K in 9 ps and then to 100 K, and relaxed it. r²SCAN at 500 eV (PAW, Γ point, dipole correction) then relaxed it for up to 12 steps, towards 0.12 eV/Å. Atoms tagged 0 stayed where the potentials put them, and those tagged 2 moved as one body. The undoped stacks' and crystalline oxides' values were calculated beforehand in the DFT code, with the same PAW files. A threshold shift is the vacuum step of a blank, which is the same stack with a layer of HfO₂, less this stack's. The blank's layer has as many cations as this one. What HSE06 adds to the blank is taken from a blank with eight. No cell was tested for whether bonds still join the silica to the hafnia.", "check_against_measurements": "At this dose the method failed its check. With La, Al and Y, mean shifts from the blank were 0.37 V off, where predicting no shift gives 0.29, though the three came out in the measured order. From the stack with no layer, which wasn't the check's zero, they were 0.20 V off. The measured values were interpolated or scaled from other doses, and the other elements and quantities are unchecked at this one. Measured with La alone, in other stacks: −55 mV for each 10¹⁴/cm² (Suarez-Segovia et al., IEEE Electron Device Letters), and −0.35 V from a cap of unknown dose (Sato et al., VLSI Symposium 2008). No measured shift was compared for Nb.", "limits": "There is no silicon channel, gate metal or fixed charge, and the layer was put at the interface by hand. The potentials have no explicit long-range electrostatics. PET-MAD's energies favour large dipoles more than r²SCAN's do, so it probably exaggerates differences between layers. The slab's free faces can set its gap. The melt's height is fixed by an assumed volume for each oxide, which the added thickness mostly repeats.", "note": "This is one small glass. Its step scatters from glass to glass by 0.6 to 1.2 V, depending on the layer, so only the mean of many is a prediction. A state's shares are as the DFT code divides it among the atoms, and another division would give other shares.", "zero_of_the_shifts": "The blank only adds HfO₂ to HfO₂, which should shift nothing, yet its vacuum step lies 0.41 ± 0.05 V from that of the stack with no layer, for an unknown cause. So the zero of these shifts is unsure by about that much, and those from the blank were mostly more negative than the measured ones.", "threshold_shift_of_all_cells_V": {"mean": -0.447, "standard_error": 0.075, "cells": 128, "mean_from_the_stack_with_no_layer": -0.037}, "r2SCAN": {"vacuum_step_hafnia_less_silica_eV": -0.404, "slab_gap_eV": 2.796, "highest_filled_state_shares": {"Si": 0.0, "O": 0.95, "Hf": 0.05, "La": 0.0, "Nb": 0.0}, "lowest_empty_state_shares": {"Si": 0.0, "O": 0.32, "Hf": 0.04, "La": 0.01, "Nb": 0.62}, "threshold_shift_V": -1.532, "largest_force_left_eV_per_angstrom": 0.09, "dopants": {"La": {"effective_coordination_number": 5.09, "oxygen_bond_angstrom": 2.402, "share_of_its_oxygens_on_Si": 0.28, "share_of_its_oxygens_on_Hf": 0.52}, "Nb": {"effective_coordination_number": 4.83, "oxygen_bond_angstrom": 1.939, "share_of_its_oxygens_on_Si": 0.28, "share_of_its_oxygens_on_Hf": 0.48}}, "Si_O_Si_bridges": 41, "oxygens_on_one_Si": 14, "O_O_bonds": 0}, "structure_from_the_learned_potentials": {"cell_angstrom": [10.5, 10.5, 31.0], "elements": "Si O Si Si Si O O Si O O Si O O O O O Si O Si O O O O Si O Si Si O O O O Si O O O Si Si Si O O O Si Si Si Si O Si O O O O O O Si O O Si O O O O O O O O O Si O O Si O O Hf Hf O O O O Hf O Hf O O O O O O O Hf O O O O Hf Hf O O O Hf Hf O O Hf Hf O O O Hf O O O O O O O Hf Hf O Hf O O O O O O O O Hf O Hf O Hf Hf O O Hf O Hf O Hf O Hf Hf O O O O La O Nb O O La O La O O O Nb O O Nb O O O O O La O La O Nb O O Nb O La Nb O O", "tags": "000101000001100001110101011000110100001110110110101011000011010011101011212221211122111211212222122122212211221122212211112211121211211221221111111111111111111111111111111111111111", "positions_angstrom": [[4.517, 4.554, 6.067], [3.075, 4.313, 6.76], [4.161, 9.939, 6.084], [5.336, 5.771, 14.226], [8.043, 7.101, 6.15], [4.39, 0.444, 10.064], [4.951, 3.144, 5.41], [3.866, 0.668, 8.565], [1.1, 3.578, 8.427], [8.564, 9.489, 8.516], [5.426, 1.963, 6.427], [8.565, 0.716, 10.708], [6.05, 4.584, 13.387], [9.339, 2.092, 8.155], [1.422, 2.11, 6.32], [8.844, 5.83, 5.553], [1.598, 0.598, 6.9], [4.887, 6.896, 13.063], [10.426, 3.104, 11.763], [6.638, 9.445, 10.318], [9.036, 8.365, 6.212], [4.287, 8.363, 10.89], [6.899, 2.22, 6.993], [0.228, 5.881, 13.344], [2.257, 0.732, 8.379], [5.135, 9.733, 10.877], [8.228, 9.746, 10.102], [7.51, 6.721, 7.647], [4.508, 1.939, 7.781], [8.569, 0.456, 6.258], [1.12, 9.577, 10.809], [0.032, 8.783, 11.824], [5.689, 4.797, 7.174], [9.475, 2.266, 12.752], [2.621, 10.382, 5.865], [6.006, 6.187, 7.946], [9.541, 4.578, 6.269], [8.461, 1.982, 6.774], [5.24, 10.124, 12.443], [5.558, 5.945, 9.442], [9.076, 8.713, 11.072], [9.264, 9.726, 7.048], [3.68, 7.338, 12.003], [2.318, 8.425, 14.502], [1.624, 3.633, 6.874], [0.252, 10.082, 12.903], [8.227, 1.356, 12.212], [5.227, 0.574, 5.612], [4.99, 3.53, 11.133], [0.638, 4.596, 6.009], [4.784, 0.194, 17.991], [5.017, 7.252, 7.225], [5.226, 2.164, 13.451], [1.314, 0.377, 11.85], [9.304, 4.631, 7.902], [4.519, 5.859, 5.076], [5.155, 7.275, 5.599], [0.322, 10.137, 7.093], [9.513, 5.866, 14.393], [0.993, 1.9, 11.344], [6.736, 7.377, 5.215], [0.199, 7.289, 12.444], [4.384, 8.617, 5.177], [4.37, 9.854, 7.723], [2.81, 9.935, 14.873], [9.75, 3.524, 10.339], [5.854, 3.275, 12.43], [8.979, 3.137, 5.752], [0.806, 8.397, 15.07], [10.008, 3.449, 8.787], [2.962, 6.146, 11.269], [1.558, 5.643, 14.322], [3.758, 2.936, 24.404], [2.106, 1.973, 21.664], [9.001, 1.525, 23.919], [3.76, 1.563, 25.878], [2.01, 4.053, 24.102], [3.232, 1.976, 15.033], [0.259, 2.939, 24.399], [7.269, 2.975, 22.272], [5.304, 8.274, 21.156], [3.654, 8.098, 22.325], [5.506, 1.525, 23.918], [3.756, 6.823, 25.849], [3.207, 5.177, 18.768], [0.088, 8.606, 22.273], [7.213, 8.152, 22.134], [2.013, 9.31, 24.09], [3.309, 5.56, 20.679], [6.333, 8.914, 17.045], [7.258, 4.384, 25.923], [6.404, 8.124, 19.506], [3.755, 4.381, 25.924], [0.261, 8.193, 24.37], [5.506, 5.532, 25.488], [9.007, 4.051, 24.107], [0.302, 2.712, 22.276], [3.764, 9.619, 25.908], [9.011, 0.269, 25.496], [0.16, 6.847, 19.332], [5.506, 4.051, 24.112], [0.26, 4.384, 25.917], [7.261, 8.19, 24.374], [3.261, 10.378, 19.274], [0.257, 6.823, 25.842], [5.504, 6.778, 23.896], [2.413, 0.034, 21.27], [8.907, 9.108, 21.201], [5.515, 9.308, 24.093], [2.01, 6.783, 23.892], [4.396, 7.161, 17.562], [0.392, 4.751, 18.891], [7.255, 1.565, 25.88], [0.262, 9.621, 25.908], [0.26, 1.564, 25.869], [9.002, 1.893, 21.758], [3.762, 8.191, 24.372], [7.255, 6.824, 25.851], [5.8, 1.553, 21.669], [3.529, 8.472, 19.897], [7.602, 0.362, 21.683], [5.922, 2.478, 19.963], [9.002, 6.78, 23.893], [7.265, 9.62, 25.913], [5.176, 6.172, 21.061], [3.942, 2.476, 22.22], [8.553, 9.64, 19.258], [2.01, 5.532, 25.481], [2.253, 3.866, 20.693], [7.256, 2.937, 24.405], [1.646, 6.56, 20.815], [6.586, 10.022, 18.677], [9.008, 5.531, 25.483], [10.096, 10.169, 17.115], [9.122, 7.086, 20.543], [5.513, 0.269, 25.497], [2.014, 1.527, 23.917], [9.472, 0.984, 18.81], [9.01, 9.308, 24.091], [2.014, 0.269, 25.494], [0.776, 8.676, 19.632], [1.891, 8.579, 21.415], [4.318, 9.181, 16.595], [5.231, 10.358, 20.558], [2.439, 1.798, 19.486], [5.245, 10.103, 14.996], [10.062, 0.462, 20.762], [6.75, 6.548, 17.687], [4.056, 5.118, 15.12], [3.084, 6.036, 16.868], [7.591, 1.256, 18.11], [0.811, 3.018, 14.865], [6.867, 8.788, 13.836], [2.768, 0.559, 12.516], [3.742, 4.652, 9.857], [5.756, 4.298, 17.708], [9.382, 7.034, 17.599], [2.536, 9.858, 17.48], [1.781, 3.544, 18.705], [8.566, 8.596, 15.401], [7.478, 4.984, 19.568], [7.051, 3.392, 18.596], [6.289, 6.613, 15.195], [7.839, 0.198, 13.224], [3.301, 7.606, 15.488], [7.182, 2.55, 11.921], [0.499, 2.227, 17.866], [10.102, 4.621, 16.25], [1.451, 6.733, 17.299], [7.536, 5.679, 21.698], [2.262, 4.101, 16.864], [4.177, 0.702, 13.806], [0.276, 4.57, 12.345], [8.869, 2.603, 19.894], [2.523, 3.8, 14.437], [8.329, 3.775, 17.195], [1.26, 0.949, 15.907], [9.968, 8.437, 16.424], [2.631, 8.164, 12.962], [2.823, 3.61, 12.759]]}, "structure_after_r2SCAN": {"cell_angstrom": [10.5, 10.5, 31.0], "elements": "Si O Si Si Si O O Si O O Si O O O O O Si O Si O O O O Si O Si Si O O O O Si O O O Si Si Si O O O Si Si Si Si O Si O O O O O O Si O O Si O O O O O O O O O Si O O Si O O Hf Hf O O O O Hf O Hf O O O O O O O Hf O O O O Hf Hf O O O Hf Hf O O Hf Hf O O O Hf O O O O O O O Hf Hf O Hf O O O O O O O O Hf O Hf O Hf Hf O O Hf O Hf O Hf O Hf Hf O O O O La O Nb O O La O La O O O Nb O O Nb O O O O O La O La O Nb O O Nb O La Nb O O", "tags": "000101000001100001110101011000110100001110110110101011000011010011101011212221211122111211212222122122212211221122212211112211121211211221221111111111111111111111111111111111111111", "positions_angstrom": [[4.517, 4.554, 6.067], [3.075, 4.313, 6.76], [4.161, 9.939, 6.084], [5.421, 5.893, 14.109], [8.043, 7.101, 6.15], [4.431, 0.489, 10.05], [4.951, 3.144, 5.41], [3.866, 0.668, 8.565], [1.1, 3.578, 8.427], [8.564, 9.489, 8.516], [5.426, 1.963, 6.427], [8.612, 0.748, 10.735], [6.086, 4.742, 13.193], [9.339, 2.092, 8.155], [1.422, 2.11, 6.32], [8.844, 5.83, 5.553], [1.598, 0.598, 6.9], [4.961, 7.083, 13.04], [10.57, 3.111, 11.66], [6.695, 9.508, 10.288], [9.036, 8.365, 6.212], [4.357, 8.449, 10.825], [6.899, 2.22, 6.993], [0.373, 5.894, 13.147], [2.257, 0.732, 8.379], [5.216, 9.804, 10.872], [8.28, 9.786, 10.1], [7.51, 6.721, 7.647], [4.508, 1.939, 7.781], [8.569, 0.456, 6.258], [1.236, 9.599, 10.661], [0.152, 8.816, 11.692], [5.689, 4.797, 7.174], [9.731, 2.237, 12.718], [2.621, 10.382, 5.865], [6.006, 6.187, 7.946], [9.541, 4.578, 6.269], [8.461, 1.982, 6.774], [5.347, 10.221, 12.429], [5.549, 5.949, 9.439], [9.178, 8.75, 10.998], [9.264, 9.726, 7.048], [3.766, 7.456, 11.957], [2.359, 8.591, 14.368], [1.624, 3.633, 6.874], [0.364, 10.137, 12.744], [8.396, 1.4, 12.254], [5.227, 0.574, 5.612], [5.24, 3.398, 10.987], [0.638, 4.596, 6.009], [4.886, 0.293, 17.873], [5.017, 7.252, 7.225], [5.354, 2.304, 13.434], [1.427, 0.411, 11.682], [9.304, 4.631, 7.902], [4.519, 5.859, 5.076], [5.155, 7.275, 5.599], [0.322, 10.137, 7.093], [9.608, 5.774, 14.111], [1.104, 1.924, 11.121], [6.736, 7.377, 5.215], [0.34, 7.317, 12.283], [4.384, 8.617, 5.177], [4.37, 9.854, 7.723], [2.904, 10.075, 14.771], [9.728, 3.528, 10.332], [6.016, 3.345, 12.365], [8.979, 3.137, 5.752], [0.87, 8.625, 14.971], [10.008, 3.449, 8.787], [3.07, 6.21, 11.296], [1.681, 5.745, 14.163], [3.866, 3.151, 24.286], [2.213, 2.155, 21.54], [9.11, 1.74, 23.801], [3.868, 1.779, 25.76], [2.119, 4.269, 23.984], [3.283, 2.105, 14.957], [0.368, 3.155, 24.281], [7.379, 3.178, 22.148], [5.384, 8.486, 20.996], [3.763, 8.345, 22.196], [5.615, 1.741, 23.8], [3.864, 7.039, 25.731], [3.202, 5.408, 18.563], [0.197, 8.815, 22.168], [7.236, 8.385, 22.003], [2.122, 9.526, 23.972], [3.392, 5.742, 20.474], [6.456, 9.057, 16.762], [7.367, 4.6, 25.805], [6.414, 8.3, 19.288], [3.863, 4.597, 25.806], [0.37, 8.409, 24.252], [5.615, 5.747, 25.37], [9.115, 4.266, 23.989], [0.416, 2.907, 22.145], [3.873, 9.835, 25.79], [9.12, 0.485, 25.378], [0.096, 6.868, 19.435], [5.615, 4.267, 23.994], [0.369, 4.6, 25.799], [7.37, 8.406, 24.256], [3.372, 10.574, 19.178], [0.366, 7.039, 25.724], [5.612, 6.994, 23.778], [2.463, 0.204, 21.126], [8.987, 9.3, 21.137], [5.624, 9.524, 23.975], [2.119, 6.999, 23.774], [4.43, 7.324, 17.384], [0.476, 4.841, 18.808], [7.364, 1.781, 25.762], [0.371, 9.837, 25.79], [0.369, 1.78, 25.751], [9.114, 2.086, 21.633], [3.871, 8.407, 24.254], [7.364, 7.04, 25.733], [5.909, 1.712, 21.563], [3.546, 8.645, 19.75], [7.714, 0.559, 21.618], [6.035, 2.605, 19.843], [9.111, 6.996, 23.775], [7.374, 9.836, 25.796], [5.236, 6.363, 20.908], [4.049, 2.642, 22.093], [8.602, 9.797, 19.2], [2.118, 5.747, 25.363], [2.418, 4.019, 20.515], [7.364, 3.153, 24.287], [1.725, 6.683, 20.782], [6.721, 10.142, 18.419], [9.116, 5.747, 25.365], [10.189, 10.273, 17.048], [9.125, 7.207, 20.635], [5.622, 0.485, 25.379], [2.123, 1.743, 23.799], [9.589, 1.11, 18.7], [9.119, 9.524, 23.973], [2.122, 0.485, 25.376], [0.728, 8.704, 19.525], [1.981, 8.734, 21.289], [4.304, 9.334, 16.494], [5.297, 10.536, 20.459], [2.482, 1.949, 19.336], [5.279, 10.366, 14.983], [10.16, 0.631, 20.652], [6.845, 6.647, 17.559], [4.145, 5.243, 14.998], [3.098, 6.212, 16.66], [7.73, 1.402, 17.941], [0.91, 3.147, 14.692], [6.994, 8.966, 14.154], [2.839, 0.66, 12.411], [3.796, 4.604, 9.986], [5.836, 4.446, 17.671], [9.471, 7.081, 17.699], [2.59, 10.036, 17.385], [1.87, 3.691, 18.532], [8.821, 8.37, 15.516], [7.591, 5.12, 19.516], [7.174, 3.539, 18.514], [6.413, 6.653, 15.104], [8.029, 0.274, 13.311], [3.36, 7.748, 15.312], [7.43, 2.674, 12.07], [0.583, 2.381, 17.666], [10.183, 4.761, 16.088], [1.413, 6.921, 16.969], [7.483, 5.826, 21.683], [2.312, 4.288, 16.667], [4.259, 0.856, 13.708], [0.526, 4.579, 12.15], [8.969, 2.745, 19.746], [2.64, 3.896, 14.313], [8.387, 4.031, 17.084], [1.215, 1.046, 15.671], [10.246, 8.455, 16.548], [2.682, 8.327, 12.835], [3.029, 3.684, 12.634]]}, "run_times": ["melt and quench of 2 cells with the learned potential PET-MAD, 64 runs (180 atoms): 2,250 to 5,180 s each on 4 vCPUs (AMD EPYC, Intel Xeon).", "r²SCAN relaxation, 128 runs (180 atoms): 137 to 967 s each on 16 vCPUs (AMD EPYC, Intel Xeon).", "HSE06 single point, 4 runs (180 atoms): 591 to 1,078 s each on 16 vCPUs (AMD EPYC, Intel Xeon)."]}